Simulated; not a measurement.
{"formula": "BiMnO3", "space_group": "C2/c", "property": "lattice thermal conductivity", "of": {"temperature_K": 300}, "method": {"name": "the phonons' Boltzmann equation with three-phonon, four-phonon and isotope scattering but none by spins, and wave-like tunnelling between branches, on forces from r²SCAN+U", "program": "The DFT code, phono3py 4.13 and FourPhonon 1.3, with our own scripts for the force constants", "known_error": "In our test of r²SCAN near 300 K on 44 crystals that are bonded in three dimensions, it lay typically 13% above single crystals' measured values and 50% above polycrystals', and one in ten was off by a factor of 2. None of those was a metal or a magnet, or held hydrogen."}, "notes": ["The crystal is taken as perfectly ordered, and any mixing of its elements on one kind of site, as in a solid solution, would usually lower the conductivity, and greatly if their masses differ widely.", "The conductivity is a mean over directions, for the perfect lattice as it is at 0 K, whether or not that survives to this temperature.", "The force constants were fitted to the forces in 70 randomly displaced supercells, with Born charges found by perturbation theory with PBEsol+U, on the crystal as relaxed in that, with a U of 3.9 eV on Mn.", "The forces are those of the ferromagnetic state that was calculated, at 0 K. Heat that the spins carry is left out, and so is their scattering of phonons. That scattering would lower the lattice's part, above all where the spins are disordered. In our test at 300 K, MnF₂, MnO and MnTe, and NiO and Fe₂O₃ with a U, came out at 0.7 to 1.4 times their measured conductivities, but Cr₂O₃ at 3.4 times.", "The strongest bonds set the cubic forces' share, which says little of a loosely held atom.", "The carriers' medians are weighted by the heat that each mode carries, and that of the free path needn't be the product of the other two. These medians follow whichever modes still carry the heat, so more scattering can raise them.", "Branches are counted from the lowest at each wavevector.", "The phonons' mesh has 350 wavevectors, and a listed mode's share of the heat is that of all its equivalent wavevectors together. The modes nearest Γ also stand for the longer waves that the mesh misses, so their shares, and those of the lowest frequencies, depend on the mesh.", "Tunnelling between branches is in the conductivity, and is left out of the shares of the heat and of the medians.", "An element's sites are numbered in the order in which the structure lists them.", "The heat capacity and the diffusivity too are the vibrations' alone.", "Wavevectors q are in the reciprocal axes of the conventional cell.", "The vibrations are calculated without spin–orbit coupling, which can shift them with such heavy atoms.", "The remaining notes are on the crystal's structure and ground state.", "In our tests on oxides, the gap in r²SCAN with a U missed measured ones by 0.5 eV on average, and was about as often too wide as too narrow.", "r²SCAN+U can choose the wrong magnetic order, or give one to a crystal that really has none."], "structure": {"cell": {"a": 9.583, "b": 5.634, "c": 9.891, "beta": 110.74}, "sites": [["Bi", "8f", 0.1366, 0.2161, 0.6261], ["Mn", "4c", 0.25, 0.25, 0], ["Mn", "4e", 0, 0.2133, 0.25], ["O", "8f", 0.0981, 0.1732, 0.0812], ["O", "8f", 0.147, 0.0453, 0.8358], ["O", "8f", 0.1465, 0.4325, 0.3684]], "relaxed_in": "r²SCAN+U (U = 1.7 eV on Mn)", "starting_structure": "a calculated one from the Materials Project"}, "values": {"conductivity_W_per_m_K": 2.4, "conductivity_by_axis_W_per_m_K": {"a": 2.5, "b": 2.3, "c": 2.2}, "principal_conductivities_W_per_m_K": [2.2, 2.3, 2.8], "isotopically_pure_conductivity_W_per_m_K": 2.4, "conductivity_in_100_nm_grains_W_per_m_K": 2.0, "conductivity_by_axis_within_one_100_nm_grain_W_per_m_K": {"a": 2.0, "b": 1.8, "c": 1.9}, "frequency_below_which_heat_is_carried_in_100_nm_grains_cm-1": {"50%": 59, "90%": 262}, "percent_of_heat_by_the_lowest_three_branches_in_100_nm_grains": 49, "lattice_thermal_diffusivity_mm2_per_s": 0.88, "isochoric_heat_capacity_MJ_per_m3_K": 2.73, "heat_carriers": {"median_free_path_nm": 17, "median_speed_km_per_s": 2.1, "median_lifetime_ps": 7.5, "percent_of_heat_capacity_that_carries_half_the_heat": 0.69}, "frequency_below_which_heat_is_carried_cm-1": {"50%": 45, "90%": 220}, "percent_of_heat_by_frequency_cm-1": {"0 to 50": 55, "50 to 100": 22, "100 to 150": 7, "150 to 200": 5, "200 to 250": 3, "250 to 300": 2, "300 to 350": 1, "350 to 400": 2, "over 400": 4}, "percent_of_heat_by_branch": {"1": 20, "2": 28, "3": 11, "4": 4, "5": 5, "6": 1, "7 to 60": 30}, "modes_that_carry_the_most_heat": [{"branch": 2, "at": "q = (0, 1/7, 0)", "equivalent_wavevectors": 2, "frequency_cm-1": 24, "speed_km_per_s": 2.7, "lifetime_ps": 48, "percent_of_heat": 3.8}, {"branch": 1, "at": "q = (1/5, 0, −1/5)", "equivalent_wavevectors": 2, "frequency_cm-1": 21, "speed_km_per_s": 2.6, "lifetime_ps": 56, "percent_of_heat": 3.2}, {"branch": 2, "at": "q = (1/5, 1/7, 0)", "equivalent_wavevectors": 4, "frequency_cm-1": 29, "speed_km_per_s": 2.4, "lifetime_ps": 30, "percent_of_heat": 2.8}, {"branch": 2, "at": "q = (1/5, 0, 0)", "equivalent_wavevectors": 2, "frequency_cm-1": 20, "speed_km_per_s": 2.7, "lifetime_ps": 41, "percent_of_heat": 2.6}, {"branch": 3, "at": "q = (0, 0, 1/5)", "equivalent_wavevectors": 2, "frequency_cm-1": 36, "speed_km_per_s": 4.5, "lifetime_ps": 15, "percent_of_heat": 2.6}, {"branch": 2, "at": "q = (1/5, 0, −1/5)", "equivalent_wavevectors": 2, "frequency_cm-1": 24, "speed_km_per_s": 2.9, "lifetime_ps": 33, "percent_of_heat": 2.5}, {"branch": 1, "at": "q = (0, 1/7, 1/5)", "equivalent_wavevectors": 4, "frequency_cm-1": 29, "speed_km_per_s": 2.4, "lifetime_ps": 23, "percent_of_heat": 2.2}, {"branch": 2, "at": "q = (0, 1/7, 1/5)", "equivalent_wavevectors": 4, "frequency_cm-1": 31, "speed_km_per_s": 2.6, "lifetime_ps": 18, "percent_of_heat": 2.0}], "heat_capacity_weighted_anharmonic_linewidth_percent_of_frequency": 3.7, "cubic_forces_at_classical_thermal_displacements_percent_of_harmonic": 16, "four_phonon_percent_of_heat_carrying_phonons_scattering": 15, "tunnelling_percent_of_conductivity": 22}, "ground_state": {"method": "r²SCAN+U", "program": "dft", "energy_above_hull_meV_per_atom": 23, "magnetic_order": "ferromagnetic"}, "notes_on_the_results": {"notes": ["The direction of the lowest principal value lies 17° from c.", "The conductivity would be 16% higher without four-phonon scattering, and unchanged in the relaxation-time approximation.", "Our own correction for the longest sound waves, which phono3py's mesh samples poorly, gives 12% of the conductivity.", "The grains' walls are taken to scatter every phonon. The conductivity in grains includes 0.54 W/(m K) of tunnelling, which was calculated again with the walls' scattering added to the modes' widths. The values by axis within one grain include tunnelling.", "Tunnelling isn't calculated again for the mean values without four-phonon scattering and with one isotope of each element, but is held at 0.54 W/(m K).", "By the fitted force constants, the lowest optical mode at Γ is 44 cm⁻¹, with 77% of its kinetic energy on Bi and 15% on O (10% on O3); and the lowest mode of the waves that double the cell, at the zone-boundary point q = (1, 0, 0), is 30 cm⁻¹, with 72% of its kinetic energy on O (32% on O2 and 22% on O3) and 23% on Bi. Under 40 cm⁻¹ the fit can be off by tens of cm⁻¹, and can hide a weak instability. A mode can be low because its atoms are heavy, so these shares needn't show which atom is held most loosely.", "A separate calculation of its harmonic spectrum, by frozen waves, found no imaginary mode at its own wavevectors.", "The remaining notes are on the crystal's structure and ground state.", "The crystal's relaxation began in space group Cc with 20 atoms in the primitive cell, and ended within 0.03 Å of the higher symmetry of space group C2/c."]}, "run_times": {"this_property": ["Drawing of randomly displaced supercells: 3 s on 4 vCPUs (AMD EPYC).", "r²SCAN+U single point, 74 runs (spin-polarised): from 34 s (60 atoms, 3×3×3 k-mesh) to 23 min (100 atoms, 48 k-points) on 16 vCPUs, summing to 4.7 h.", "PBEsol+U single point, 4 runs (20 atoms, spin-polarised): from 17 s (24 k-points, light settings) to 32 s (32 k-points) on 4 vCPUs (Intel Xeon), summing to 89 s.", "PBEsol+U single point (20 atoms, 192 k-points, spin-polarised): 14 s on 16 vCPUs (AMD EPYC).", "PBEsol+U search for the lowest filling of the orbitals, 2 runs (20 atoms, 15 k-points, spin-polarised, light settings): 20 s to 1.7 min each on 4 vCPUs (Intel Xeon).", "PBEsol+U relaxation, 2 runs (20 atoms, spin-polarised): 13 s (160 k-points, 2 steps) and 76 s (75 k-points, 9 steps) on 16 vCPUs.", "PBEsol+U single point with band energies, 3 runs (20 atoms, 160 k-points, spin-polarised): from 16 s (bands at 47 k-points) to 89 s (bands at 164 k-points) on 16 vCPUs, summing to 2.7 min.", "PBEsol+U DFPT permittivity and Born charges with their ground state (20 atoms, 160 k-points, further k-points of its own for the field's response, spin-polarised): 10 min on 16 vCPUs (Intel Xeon).", "phono3py and FourPhonon, phonon Boltzmann transport with three-phonon scattering and randomly sampled four-phonon processes, after a fit of force constants to given forces (20 atoms, 350 three-phonon q-points): 4.9 min on 16 vCPUs (AMD EPYC).", "Together these used 81 vCPU-hours."]}}